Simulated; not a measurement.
{"formula": "ScHfZr2As4", "space_group": "P2/m", "property": "Bader charges", "method": {"name": "r²SCAN, with Bader's analysis of the density", "program": "our DFT code", "known_error": "In our tests on over 100 crystals, our DFT code's and VASP's mean charges of an element differed by 0.01 e in the median, and by about 0.3 e at most, in perchlorates, where our DFT code's match a calculation with all the electrons."}, "notes": ["A Bader charge is not an oxidation state: in a salt it's usually smaller, and in an alloy it also counts how the atoms share the space.", "Our own script averages the atoms' charges, and gives any maximum of the density on a bond between two like atoms of a non-metal or metalloid to those atoms.", "Electrons between the atoms, as in an electride, count as an atom's unless the density has a maximum there.", "The values leave out spin–orbit coupling."], "values": {"mean_charges_e": {"Sc": 1.62, "Hf": 1.78, "Zr": 1.68, "As": -1.69}, "mean_basin_volumes_Å3": {"Sc": 10.9, "Hf": 14.2, "Zr": 14.5, "As": 26.7}}, "structure": {"cell": {"a": 6.66, "b": 3.84, "c": 6.677, "beta": 109.31}, "sites": [["Sc", "1a", 0, 0, 0], ["Hf", "1e", 0.5, 0.5, 0], ["Zr", "1f", 0, 0.5, 0.5], ["Zr", "1g", 0.5, 0, 0.5], ["As", "2m", 0.2518, 0, 0.7543], ["As", "2n", 0.2492, 0.5, 0.2462]], "relaxed_in": "r²SCAN", "starting_structure": "a calculated one from the Alexandria database"}, "ground_state": {"method": "r²SCAN", "program": "our DFT code", "energy_above_hull_meV_per_atom": 41, "magnetic_order": "none"}, "run_times": {"this_property": ["Our DFT code, r²SCAN single point with Bader charges (8 atoms, 560 k-points): 18 s on 16 vCPUs (AMD EPYC)."]}}